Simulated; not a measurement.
{"series": "Selective deposition: a molecule's loss from a layer of CF₃COOH [trifluoroacetic acid] on amorphous Si₃N₄ with 4.3 NH₂ and 4.3 NH per nm², by each co-reactant", "what_changes": "the co-reactant", "about": "These values are gathered from the members' own records, and the series may have further members that aren't given here. A pair of members is compared in the methods that have both. The methods disagree on it if two put it in opposite orders, each by more than any stated margin, and it's otherwise too close to tell if one is within that margin. Signs are counted likewise. A percentage is null where the mean size is within the margin. Agreement between methods doesn't show that they're right.", "quantities": [{"quantity": "the energy of the fastest reaction's top, from the reactants, in eV", "methods_and_checks": ["Each member is the first loss from one small, full layer, of a molecule from its better-held half (or of the nearest pairs, for a disulfide). A molecule's going back as it came is left out of the losses by heat. Which sorts were searched depends on what lies near those molecules, such as a proton of the face's, so a difference between members may be their packings' doing. A lower path, or another reaction altogether, may exist. Plane-wave PAW DFT on slabs in the DFT code. Learned potentials proposed the structures, r²SCAN+rVV10 converged them, and any other method is a single point on those. Energies have no zero-point terms. The fastest of the searched reactions is taken for each member, by transition-state theory at 250 °C and 10 Pa, so its sort can change along the series. No rate can exceed the gas's collisions with a site. A star marks what is bound to the surface, and an amorphous face is one small patch, whose sites may not be typical. A product can fall back until its by-product leaves, or until a further step uses it up, which is assumed to take a second. An H atom that splits off an arriving molecule on a metal is assumed not to return. This method's transition states missed our check against measurements: r²SCAN+rVV10 put 18 of 19, mostly of small molecules on silicon and metals, lower against the gas than experiments do, and was off by 0.38 eV on average (76% of their mean size, or 3.7 decades in a rate at 250 °C), and rev-vdW-DF2 by 0.30 eV (59%). A second check judged r²SCAN+rVV10's mean errors by pass marks that we fixed beforehand. Its measurements are mostly of small molecules, and its desorptions mostly of weakly bound ones, near 200 K. The 55 free-energy barriers to desorption from metals were 22% off, mostly too high, which passes, but is no better than guessing one value for all (rev-vdW-DF2 was 30% off, mostly too low, and misses). Without Au and Ag r²SCAN+rVV10's error is 32%, which would miss. The 31 on bare oxides and graphite were 18% off, which passes (rev-vdW-DF2 was 29% off, and misses). The 20 prefactors of desorption were 1.5 decades off, mostly too high, which only just passes, but is no better than guessing one value for all. The 16 free-energy barriers to a first reaction on metals were 26% off, mostly too low, which misses (rev-vdW-DF2 was 26% off, mostly too low, and misses). The 14 free-energy barriers to a layer's decomposition on metals were 51% off, mostly too high, which misses, and is no better than guessing one value for all (rev-vdW-DF2 was 50% off, and misses). The worst was four times too high, in a perfect layer that left its fragments no free site, and 3 more layers gave no value. The 10 chances that a precursor reacts at a collision were 4.2 decades off, too high in 8, which misses, and is no better than guessing one value for all (rev-vdW-DF2 was 4.0 decades off, too high in 8, and misses). About half of those references are our estimates from the dose that saturates a face, whereas the calculation is for its best site. The 12 chances that H₂ or CH₄ reacts at a collision with a metal were 1.6 decades off, too high in 12, which passes (rev-vdW-DF2 was 1.0 decades off, too high in 10, and passes). The 43 full layers' densities were 27% off, which misses. On metals the outcome was right for 42 of 43 molecules that react on heating, and 18 of 27 that leave whole, which misses. Another 5 of its slowest cases hadn't ended. No rate was checked for a precursor of Mo, Ru or Hf, on a native oxide, or for any precursor on a layer. These are calculated steps on ideal slabs, and no forecast of whether or where a film grows, even where the methods agree. A rule that we built on such steps called 22 of 50 published cases of selective deposition rightly (44%), where always saying “no selectivity” gets 25."], "members": [{"member": "H₂ [hydrogen]", "note": "C₂F₃O₂* + H₂ → CF₃COOH + H*. The layer is crowded, in that its weakest molecule gains 0.5 eV less than a lone one in r²SCAN+rVV10. Any one molecule's loss can relieve that, so a fast loss may only thin the layer.", "r²SCAN+rVV10": 1.89, "rev-vdW-DF2": 1.8, "optB88-vdW": 1.85, "HSE06-D3(BJ)": 1.88, "ωB97M-V": 2.1}, {"member": "H₂O [water]", "note": "C₂F₃O₂* + H₂O → CF₃COOH + OH*. A stretch of its way has no located saddle, and a higher one may lie there. The layer is crowded, in that its weakest molecule gains 0.5 eV less than a lone one in r²SCAN+rVV10. Any one molecule's loss can relieve that, so a fast loss may only thin the layer.", "r²SCAN+rVV10": 0.08, "rev-vdW-DF2": 0.17, "optB88-vdW": 0.12, "HSE06-D3(BJ)": 0.31, "ωB97M-V": 0.25}], "agreement": {"margin": 0.03, "all methods": {"on_each_member's_sign": {"agree": 2, "disagree": 0}, "on_each_pair's_order": {"agree": 1, "disagree": 0}}, "rev-vdW-DF2 against r²SCAN+rVV10": {"on_each_member's_sign": {"agree": 2, "disagree": 0}, "on_each_pair's_order": {"agree": 1, "disagree": 0}, "mean_difference": 0.0, "mean_absolute_difference_as_percent_of_the_mean_size": 9.1, "mean_absolute_difference_in_changes_between_members_as_percent_of_their_mean_size": 9.9}, "optB88-vdW against r²SCAN+rVV10": {"on_each_member's_sign": {"agree": 2, "disagree": 0}, "on_each_pair's_order": {"agree": 1, "disagree": 0}, "mean_difference": 0.0, "mean_absolute_difference_as_percent_of_the_mean_size": 4.1, "mean_absolute_difference_in_changes_between_members_as_percent_of_their_mean_size": 4.4}, "HSE06-D3(BJ) against r²SCAN+rVV10": {"on_each_member's_sign": {"agree": 2, "disagree": 0}, "on_each_pair's_order": {"agree": 1, "disagree": 0}, "mean_difference": 0.11, "mean_absolute_difference_as_percent_of_the_mean_size": 12.2, "mean_absolute_difference_in_changes_between_members_as_percent_of_their_mean_size": 13.3}, "ωB97M-V against r²SCAN+rVV10": {"on_each_member's_sign": {"agree": 2, "disagree": 0}, "on_each_pair's_order": {"agree": 1, "disagree": 0}, "mean_difference": 0.19, "mean_absolute_difference_as_percent_of_the_mean_size": 19.3, "mean_absolute_difference_in_changes_between_members_as_percent_of_their_mean_size": 2.2}}}, {"quantity": "the fastest reaction's barrier from the bound molecule, in eV", "methods_and_checks": ["Each member is the first loss from one small, full layer, of a molecule from its better-held half (or of the nearest pairs, for a disulfide). A molecule's going back as it came is left out of the losses by heat. Which sorts were searched depends on what lies near those molecules, such as a proton of the face's, so a difference between members may be their packings' doing. A lower path, or another reaction altogether, may exist. Plane-wave PAW DFT on slabs in the DFT code. Learned potentials proposed the structures, r²SCAN+rVV10 converged them, and any other method is a single point on those. Energies have no zero-point terms. The fastest of the searched reactions is taken for each member, by transition-state theory at 250 °C and 10 Pa, so its sort can change along the series. No rate can exceed the gas's collisions with a site. A star marks what is bound to the surface, and an amorphous face is one small patch, whose sites may not be typical. A product can fall back until its by-product leaves, or until a further step uses it up, which is assumed to take a second. An H atom that splits off an arriving molecule on a metal is assumed not to return. This method's transition states missed our check against measurements: r²SCAN+rVV10 put 18 of 19, mostly of small molecules on silicon and metals, lower against the gas than experiments do, and was off by 0.38 eV on average (76% of their mean size, or 3.7 decades in a rate at 250 °C), and rev-vdW-DF2 by 0.30 eV (59%). A second check judged r²SCAN+rVV10's mean errors by pass marks that we fixed beforehand. Its measurements are mostly of small molecules, and its desorptions mostly of weakly bound ones, near 200 K. The 55 free-energy barriers to desorption from metals were 22% off, mostly too high, which passes, but is no better than guessing one value for all (rev-vdW-DF2 was 30% off, mostly too low, and misses). Without Au and Ag r²SCAN+rVV10's error is 32%, which would miss. The 31 on bare oxides and graphite were 18% off, which passes (rev-vdW-DF2 was 29% off, and misses). The 20 prefactors of desorption were 1.5 decades off, mostly too high, which only just passes, but is no better than guessing one value for all. The 16 free-energy barriers to a first reaction on metals were 26% off, mostly too low, which misses (rev-vdW-DF2 was 26% off, mostly too low, and misses). The 14 free-energy barriers to a layer's decomposition on metals were 51% off, mostly too high, which misses, and is no better than guessing one value for all (rev-vdW-DF2 was 50% off, and misses). The worst was four times too high, in a perfect layer that left its fragments no free site, and 3 more layers gave no value. The 10 chances that a precursor reacts at a collision were 4.2 decades off, too high in 8, which misses, and is no better than guessing one value for all (rev-vdW-DF2 was 4.0 decades off, too high in 8, and misses). About half of those references are our estimates from the dose that saturates a face, whereas the calculation is for its best site. The 12 chances that H₂ or CH₄ reacts at a collision with a metal were 1.6 decades off, too high in 12, which passes (rev-vdW-DF2 was 1.0 decades off, too high in 10, and passes). The 43 full layers' densities were 27% off, which misses. On metals the outcome was right for 42 of 43 molecules that react on heating, and 18 of 27 that leave whole, which misses. Another 5 of its slowest cases hadn't ended. No rate was checked for a precursor of Mo, Ru or Hf, on a native oxide, or for any precursor on a layer. These are calculated steps on ideal slabs, and no forecast of whether or where a film grows, even where the methods agree. A rule that we built on such steps called 22 of 50 published cases of selective deposition rightly (44%), where always saying “no selectivity” gets 25."], "members": [{"member": "H₂ [hydrogen]", "note": "C₂F₃O₂* + H₂ → CF₃COOH + H*. The layer is crowded, in that its weakest molecule gains 0.5 eV less than a lone one in r²SCAN+rVV10. Any one molecule's loss can relieve that, so a fast loss may only thin the layer.", "r²SCAN+rVV10": 1.99, "rev-vdW-DF2": 1.92, "optB88-vdW": 2.0, "HSE06-D3(BJ)": 2.0, "ωB97M-V": 2.23}, {"member": "H₂O [water]", "note": "C₂F₃O₂* + H₂O → CF₃COOH + OH*. A stretch of its way has no located saddle, and a higher one may lie there. The layer is crowded, in that its weakest molecule gains 0.5 eV less than a lone one in r²SCAN+rVV10. Any one molecule's loss can relieve that, so a fast loss may only thin the layer.", "r²SCAN+rVV10": 0.69, "rev-vdW-DF2": 0.74, "optB88-vdW": 0.76, "HSE06-D3(BJ)": 0.88, "ωB97M-V": 0.84}], "agreement": {"margin": 0.03, "all methods": {"on_each_member's_sign": {"agree": 2, "disagree": 0}, "on_each_pair's_order": {"agree": 1, "disagree": 0}}, "rev-vdW-DF2 against r²SCAN+rVV10": {"on_each_member's_sign": {"agree": 2, "disagree": 0}, "on_each_pair's_order": {"agree": 1, "disagree": 0}, "mean_difference": -0.01, "mean_absolute_difference_as_percent_of_the_mean_size": 4.5, "mean_absolute_difference_in_changes_between_members_as_percent_of_their_mean_size": 9.2}, "optB88-vdW against r²SCAN+rVV10": {"on_each_member's_sign": {"agree": 2, "disagree": 0}, "on_each_pair's_order": {"agree": 1, "disagree": 0}, "mean_difference": 0.04, "mean_absolute_difference_as_percent_of_the_mean_size": 3.0, "mean_absolute_difference_in_changes_between_members_as_percent_of_their_mean_size": 4.6}, "HSE06-D3(BJ) against r²SCAN+rVV10": {"on_each_member's_sign": {"agree": 2, "disagree": 0}, "on_each_pair's_order": {"agree": 1, "disagree": 0}, "mean_difference": 0.1, "mean_absolute_difference_as_percent_of_the_mean_size": 7.5, "mean_absolute_difference_in_changes_between_members_as_percent_of_their_mean_size": 13.8}, "ωB97M-V against r²SCAN+rVV10": {"on_each_member's_sign": {"agree": 2, "disagree": 0}, "on_each_pair's_order": {"agree": 1, "disagree": 0}, "mean_difference": 0.195, "mean_absolute_difference_as_percent_of_the_mean_size": 14.6, "mean_absolute_difference_in_changes_between_members_as_percent_of_their_mean_size": 6.9}}}, {"quantity": "the fastest reaction's effective free-energy barrier G at 250 °C and 10 Pa, in eV, such that its rate for a site is (kT/h) exp(−G/kT)", "methods_and_checks": ["Each member is the first loss from one small, full layer, of a molecule from its better-held half (or of the nearest pairs, for a disulfide). A molecule's going back as it came is left out of the losses by heat. Which sorts were searched depends on what lies near those molecules, such as a proton of the face's, so a difference between members may be their packings' doing. A lower path, or another reaction altogether, may exist. Plane-wave PAW DFT on slabs in the DFT code. Learned potentials proposed the structures, r²SCAN+rVV10 converged them, and any other method is a single point on those. Energies have no zero-point terms. The fastest of the searched reactions is taken for each member, by transition-state theory at 250 °C and 10 Pa, so its sort can change along the series. No rate can exceed the gas's collisions with a site. A star marks what is bound to the surface, and an amorphous face is one small patch, whose sites may not be typical. A product can fall back until its by-product leaves, or until a further step uses it up, which is assumed to take a second. An H atom that splits off an arriving molecule on a metal is assumed not to return. This method's transition states missed our check against measurements: r²SCAN+rVV10 put 18 of 19, mostly of small molecules on silicon and metals, lower against the gas than experiments do, and was off by 0.38 eV on average (76% of their mean size, or 3.7 decades in a rate at 250 °C), and rev-vdW-DF2 by 0.30 eV (59%). A second check judged r²SCAN+rVV10's mean errors by pass marks that we fixed beforehand. Its measurements are mostly of small molecules, and its desorptions mostly of weakly bound ones, near 200 K. The 55 free-energy barriers to desorption from metals were 22% off, mostly too high, which passes, but is no better than guessing one value for all (rev-vdW-DF2 was 30% off, mostly too low, and misses). Without Au and Ag r²SCAN+rVV10's error is 32%, which would miss. The 31 on bare oxides and graphite were 18% off, which passes (rev-vdW-DF2 was 29% off, and misses). The 20 prefactors of desorption were 1.5 decades off, mostly too high, which only just passes, but is no better than guessing one value for all. The 16 free-energy barriers to a first reaction on metals were 26% off, mostly too low, which misses (rev-vdW-DF2 was 26% off, mostly too low, and misses). The 14 free-energy barriers to a layer's decomposition on metals were 51% off, mostly too high, which misses, and is no better than guessing one value for all (rev-vdW-DF2 was 50% off, and misses). The worst was four times too high, in a perfect layer that left its fragments no free site, and 3 more layers gave no value. The 10 chances that a precursor reacts at a collision were 4.2 decades off, too high in 8, which misses, and is no better than guessing one value for all (rev-vdW-DF2 was 4.0 decades off, too high in 8, and misses). About half of those references are our estimates from the dose that saturates a face, whereas the calculation is for its best site. The 12 chances that H₂ or CH₄ reacts at a collision with a metal were 1.6 decades off, too high in 12, which passes (rev-vdW-DF2 was 1.0 decades off, too high in 10, and passes). The 43 full layers' densities were 27% off, which misses. On metals the outcome was right for 42 of 43 molecules that react on heating, and 18 of 27 that leave whole, which misses. Another 5 of its slowest cases hadn't ended. No rate was checked for a precursor of Mo, Ru or Hf, on a native oxide, or for any precursor on a layer. These are calculated steps on ideal slabs, and no forecast of whether or where a film grows, even where the methods agree. A rule that we built on such steps called 22 of 50 published cases of selective deposition rightly (44%), where always saying “no selectivity” gets 25."], "members": [{"member": "H₂ [hydrogen]", "note": "C₂F₃O₂* + H₂ → CF₃COOH + H*. In r²SCAN+rVV10 that rate is 10^-16.3 s⁻¹. The layer is crowded, in that its weakest molecule gains 0.5 eV less than a lone one in r²SCAN+rVV10. Any one molecule's loss can relieve that, so a fast loss may only thin the layer.", "r²SCAN+rVV10": 3.05, "rev-vdW-DF2": 2.97, "optB88-vdW": 3.01, "HSE06-D3(BJ)": 3.04, "ωB97M-V": 3.26}, {"member": "H₂O [water]", "note": "C₂F₃O₂* + H₂O → CF₃COOH + OH*. A stretch of its way has no located saddle, and a higher one may lie there. In r²SCAN+rVV10 that rate is 10^-0.6 s⁻¹. The layer is crowded, in that its weakest molecule gains 0.5 eV less than a lone one in r²SCAN+rVV10. Any one molecule's loss can relieve that, so a fast loss may only thin the layer.", "r²SCAN+rVV10": 1.42, "rev-vdW-DF2": 1.52, "optB88-vdW": 1.46, "HSE06-D3(BJ)": 1.65, "ωB97M-V": 1.59}], "agreement": {"margin": 0.05, "all methods": {"on_each_member's_sign": {"agree": 2, "disagree": 0}, "on_each_pair's_order": {"agree": 1, "disagree": 0}}, "rev-vdW-DF2 against r²SCAN+rVV10": {"on_each_member's_sign": {"agree": 2, "disagree": 0}, "on_each_pair's_order": {"agree": 1, "disagree": 0}, "mean_difference": 0.01, "mean_absolute_difference_as_percent_of_the_mean_size": 4.0, "mean_absolute_difference_in_changes_between_members_as_percent_of_their_mean_size": 11.0}, "optB88-vdW against r²SCAN+rVV10": {"on_each_member's_sign": {"agree": 2, "disagree": 0}, "on_each_pair's_order": {"agree": 1, "disagree": 0}, "mean_difference": 0.0, "mean_absolute_difference_as_percent_of_the_mean_size": 1.8, "mean_absolute_difference_in_changes_between_members_as_percent_of_their_mean_size": 4.9}, "HSE06-D3(BJ) against r²SCAN+rVV10": {"on_each_member's_sign": {"agree": 2, "disagree": 0}, "on_each_pair's_order": {"agree": 1, "disagree": 0}, "mean_difference": 0.11, "mean_absolute_difference_as_percent_of_the_mean_size": 5.4, "mean_absolute_difference_in_changes_between_members_as_percent_of_their_mean_size": 14.7}, "ωB97M-V against r²SCAN+rVV10": {"on_each_member's_sign": {"agree": 2, "disagree": 0}, "on_each_pair's_order": {"agree": 1, "disagree": 0}, "mean_difference": 0.19, "mean_absolute_difference_as_percent_of_the_mean_size": 8.5, "mean_absolute_difference_in_changes_between_members_as_percent_of_their_mean_size": 2.5}}}]}